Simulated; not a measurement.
{"formula": "Tl2ThSnTe4", "space_group": "P2/m", "property": "refractive index and optical absorption", "method": {"name": "r²SCAN+rVV10 by independent particles, moved to HSE06's gap, without excitons, local fields, phonons or spin–orbit coupling", "program": "dft", "known_error": "In our tests on 54 crystals with direct gaps over 1.2 eV, it missed the refractive index measured below the gap by 3% on average, while Abbe numbers were about a quarter too high, and absorption near the edge was often only half the measured."}, "notes": ["If p, d or f levels of Tl and Te form a band edge, spin–orbit coupling mixes them, which can brighten a weak or forbidden transition, though not one that parity forbids, and can shrink the spread between polarisations.", "The onsets share the error of HSE06's gap. In our tests on 56 compounds of Tl, Pb or Bi, HSE06 without spin–orbit coupling missed the measured gap by 0.5 eV on average, and was usually too wide.", "Coordinates of k are in the reciprocal axes of the conventional cell.", "The remaining notes are on the crystal's structure and ground state.", "Without spin–orbit coupling, a narrow gap in r²SCAN+rVV10 of a compound of Sb, Te, Hg or Tl can be too wide as well as too narrow.", "With spin–orbit coupling a gap in r²SCAN+rVV10 is usually too narrow, so it needn't be nearer the real one than the gap without."], "structure": {"cell": {"a": 7.928, "b": 4.551, "c": 8.324, "beta": 107.91}, "sites": [["Tl", "1a", 0, 0, 0], ["Tl", "1e", 0.5, 0.5, 0], ["Th", "1f", 0, 0.5, 0.5], ["Sn", "1g", 0.5, 0, 0.5], ["Te", "2m", 0.2371, 0, 0.7206], ["Te", "2n", 0.2536, 0.5, 0.2803]], "relaxed_in": "r²SCAN+rVV10", "starting_structure": "a calculated one from the Alexandria database"}, "values": {"refractive_index_at_long_wavelengths": 3.51, "electronic_permittivity": 12.3, "refractive_index_at_589_nm": 5.06, "refractive_index_at_589_nm_by_polarisation": {"at 7° from c": 4.51, "along b": 5.29, "nearly perpendicular to the bc plane": 5.36}, "birefringence_at_long_wavelengths": 0.134, "birefringence_at_589_nm": 0.843, "abbe_number": null, "onset_of_direct_absorption_at_1_per_μm_eV": 1.7, "onset_above_band_gap_eV": 0.58, "onset_of_direct_absorption_at_10_per_μm_eV": 2.07, "direct_absorption_at_589_nm_per_μm": 13, "efficiency_of_an_ideal_solar_cell_0.5_μm_thick_by_direct_absorption_percent": 19.7}, "ground_state": {"method": "r²SCAN+rVV10", "program": "dft", "energy_above_hull_meV_per_atom": 10, "magnetic_order": "none"}, "notes_on_the_results": {"notes": ["Every transition is moved up by 0.17 eV, which makes the least direct gap 1.13 eV, as in HSE06. That is also its band gap, to within 0.02 eV.", "The transition across r²SCAN+rVV10's least direct gap, at the zone-boundary point k = (0.5, 0, −0.5), is weak: its Kane energy 2|p|²/m is 0.05 eV, as a mean over polarisations. The first transition at that point whose mean Kane energy is 1 eV or more lies 0.73 eV higher.", "Direct absorption that is under 1 per μm, but can still matter in a thick piece, begins at the least direct gap of 1.13 eV.", "Some polarisation reaches 1 per μm at 1.67 eV, and at 1.89 eV all of them do, a spread of 0.22 eV. The first polarisation lies at 42° from c and the last at 34° from c, 77° apart.", "Up to 8 eV, the mean ε₂, smoothed by 0.1 eV, has a peak of 21 at 3.2 eV.", "Light of 589 nm lies above the direct gap, so the index there is the real part of a complex one, which we haven't tested and which can change fast with the wavelength. The mean index doesn't rise from 656 nm to 486, where it is 4.51 and 4.47, so it has no Abbe number.", "Sunlight (AM1.5G) offers 43.7 mA/cm² above the band gap of 1.12 eV, of which a film 500 nm thick on a mirror, with no reflection at its front, absorbs 26.2. With only the radiative loss of a perfect absorber with that gap, a film's efficiency would be 19.7%.", "Spin–orbit coupling, which is left out, narrows the band gap by 0.16 eV, but hardly changes the least direct one."]}, "run_times": {"this_property": ["HSE06 single point with band energies (8 atoms, 54 k-points, bands at 8 k-points): 37 s on 16 vCPUs (Intel Xeon).", "r²SCAN+rVV10 single point with independent-particle optics (8 atoms, 120 k-points, 60-point k-mesh for the optics, 119 bands, k·p interpolation between the k-points): 96 s on 4 vCPUs (Intel Xeon).", "r²SCAN+rVV10 single point with independent-particle optics (8 atoms, 120 k-points, 1 k-point for the optics, 27 empty bands): 51 s on 4 vCPUs (Intel Xeon).", "Together these used 20 vCPU-minutes."]}}